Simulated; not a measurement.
{"formula": "C16H11OCl", "space_group": "P1", "property": "refractive index and optical absorption", "method": {"name": "r²SCAN+rVV10 by independent particles, moved to HSE06's gap, without excitons, local fields, phonons or spin–orbit coupling", "program": "dft", "known_error": "In our tests on three crystals of molecules or rare-gas atoms the refractive index was 6 to 9% too high, partly because their relaxed cells are denser than the measured ones."}, "notes": ["Local fields, which are strong in a molecule or a molecular ion, would lower the index most along its bonds, and can halve the birefringence, though they hardly changed a carbonate's.", "The onsets rest on HSE06's gap, which is too narrow in such crystals, and leave out excitons, which lower a real edge and so take back much of that error, or reverse it. In our two tests, that gap lay 0.3 and 0.4 eV above the measured edge of absorption.", "Coordinates of k are in the reciprocal axes of the conventional cell.", "The remaining notes are on the crystal's structure and ground state.", "In a crystal of molecules, the gap in r²SCAN+rVV10 was typically 35 to 45% narrower than by G₀W₀ in our tests."], "values": {"refractive_index_at_long_wavelengths": 1.93, "electronic_permittivity": 3.79, "refractive_index_at_589_nm": 2.05, "refractive_index_at_589_nm_by_polarisation": {"at 28° from a": 1.58, "at 33° from b": 2.03, "at 34° from c": 2.54}, "birefringence_at_long_wavelengths": 0.723, "birefringence_at_589_nm": 0.966, "abbe_number": 7.5, "onset_of_direct_absorption_at_1_per_μm_eV": 3.02, "onset_above_band_gap_eV": 0.0, "onset_of_direct_absorption_at_10_per_μm_eV": 3.08, "direct_absorption_at_589_nm_per_μm": 0, "efficiency_of_an_ideal_solar_cell_0.5_μm_thick_by_direct_absorption_percent": 4.3}, "structure": {"cell": {"a": 3.795, "b": 6.417, "c": 12.065, "alpha": 92.06, "beta": 95.59, "gamma": 102.69}, "sites": [["C", "1a", 0, 0, 0], ["C", "1a", -0.0029, 0.9438, 0.474], ["C", "1a", 0.1086, 0.8451, 0.5677], ["C", "1a", 0.1151, 0.1641, 0.4646], ["C", "1a", 0.1417, 0.7421, 0.1727], ["C", "1a", 0.212, 0.0872, 0.0998], ["C", "1a", 0.2837, 0.9613, 0.1863], ["C", "1a", 0.3415, 0.9703, 0.6524], ["C", "1a", 0.3501, 0.2895, 0.5487], ["C", "1a", 0.4621, 0.1899, 0.6422], ["C", "1a", 0.4989, 0.9012, 0.7603], ["C", "1a", 0.7114, 0.2838, 0.7411], ["C", "1a", 0.7339, 0.1049, 0.8151], ["C", "1a", 0.858, 0.7776, 0.99], ["C", "1a", 0.9287, 0.6499, 0.0757], ["C", "1a", 0.9417, 0.1442, 0.914], ["H", "1a", 0.0133, 0.6748, 0.5758], ["H", "1a", 0.0173, 0.2362, 0.3913], ["H", "1a", 0.0866, 0.3105, 0.9316], ["H", "1a", 0.3211, 0.2585, 0.1098], ["H", "1a", 0.285, 0.827, 0.8106], ["H", "1a", 0.4479, 0.0313, 0.2626], ["H", "1a", 0.4438, 0.4608, 0.543], ["H", "1a", 0.6508, 0.7779, 0.745], ["H", "1a", 0.6964, 0.7013, 0.9147], ["H", "1a", 0.8216, 0.4786, 0.0671], ["H", "1a", 0.8128, 0.8485, 0.4075], ["O", "1a", 0.872, 0.4716, 0.7596], ["Cl", "1a", 0.2364, 0.5778, 0.2775]], "relaxed_in": "r²SCAN+rVV10", "starting_structure": "a measured one from the Crystallography Open Database"}, "ground_state": {"method": "r²SCAN+rVV10", "program": "dft", "energy_above_hull_meV_per_atom": 200, "magnetic_order": "none"}, "notes_on_the_results": {"notes": ["Every transition is moved up by 0.68 eV, which makes the least direct gap 3.02 eV, as in HSE06. That is also its band gap.", "The transition across r²SCAN+rVV10's least direct gap, at the zone-boundary point k = (0, 0, 0.5), is allowed: its Kane energy 2|p|²/m is 1.27 eV, as a mean over polarisations.", "Some polarisation reaches 1 per μm at 3.02 eV, and at 3.47 eV all of them do, a spread of 0.44 eV. The first polarisation lies at 47° from c and the last at 42° from b, 87° apart.", "Up to 10 eV, the mean ε₂, smoothed by 0.1 eV, has 5 peaks, of which the lowest in energy and the most prominent are 5.3 at 3.6 eV, 3.1 at 4.1 eV, 2.0 at 4.9 eV and 5.3 at 6.1 eV.", "The mean indices, the absorption, its onsets and the efficiency are from n and k averaged over the three principal polarisations, whose permittivities are the eigenvalues of the complex tensor. The electronic permittivity is the mean of those eigenvalues in the static limit, and so needn't be the mean index squared.", "Sunlight (AM1.5G) offers 1.7 mA/cm² above the band gap of 3.02 eV, of which a film 500 nm thick on a mirror, with no reflection at its front, absorbs 1.7. With only the radiative loss of a perfect absorber with that gap, a film's efficiency would be 4.3%."]}, "run_times": {"this_property": ["HSE06 single point with band energies (29 atoms, 36 k-points, bands at 7 k-points): 29 s on 16 vCPUs (AMD EPYC).", "r²SCAN+rVV10 single point with independent-particle optics (29 atoms, 80 k-points, 114 bands, k·p interpolation between the k-points): 29 s on 16 vCPUs (AMD EPYC).", "r²SCAN+rVV10 single point with independent-particle optics (29 atoms, 80 k-points, 1 k-point for the optics, 38 empty bands): 41 s on 16 vCPUs (AMD EPYC).", "Together these used 26 vCPU-minutes."]}}